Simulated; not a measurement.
{"formula": "CsRb2CdH5", "space_group": "I4/mcm", "property": "point defect", "of": {"defect": "Rb on Cs's site"}, "method": {"name": "HSE06 supercell at one k-point, with the atoms held where r²SCAN left them after a search in PBEsol, and corrected for its size", "program": "VASP 6.6.1, with our DFT code for the band gap and the permittivities, and pydefect 0.10.1 for the correction"}, "notes": ["Charges from +2 to −2 were calculated, in a supercell of 72 atoms whose images lie 11.4 Å apart. There, at one mean-value k-point, away from Γ, VASP relaxed 17 defect structures with PBEsol, and then, with r²SCAN, the best at each charge that the defect held. A relaxation stops, often at its first step in the second functional, once it is predicted to gain under 4 meV more in the first or 8 meV in the second, and that gain is counted. One that runs out of steps may have up to 50 meV left. The size correction (after Kumagai and Oba) uses a static permittivity of 7.4 to 8.1 by axis.", "An electron that might trap itself beside it wasn't sought.", "The remaining notes are on the crystal's structure and ground state.", "The gap in r²SCAN is typically 20 to 30% too narrow, by our tests."], "caution": "Some of these results are doubtful; see the notes after them.", "values": {"stable_charges": null, "transition_levels": null}, "structure": {"cell": {"a": 8.079, "c": 12.334}, "sites": [["Cs", "4a", 0, 0, 0.25], ["Rb", "8h", 0.1804, 0.6804, 0], ["Cd", "4b", 0, 0.5, 0.25], ["H", "4c", 0, 0, 0], ["H", "16l", 0.1269, 0.6269, 0.3413]], "relaxed_in": "r²SCAN", "starting_structure": "a calculated one from the Alexandria database"}, "ground_state": {"method": "r²SCAN", "program": "our DFT code", "energy_above_hull_meV_per_atom": 0, "magnetic_order": "none"}, "notes_on_the_results": {"notes": ["VASP then ran HSE06 on four of the defect's structures and on the perfect cell, with the atoms held. Those are the states that were stable in r²SCAN or might become so, and the hybrid hasn't tested any other charge. The valence-band top is the perfect cell's highest level, moved by r²SCAN's step from its k-point to the true top, and the gap of 3.8 eV is HSE06's by our DFT code.", "Its levels in HSE06 aren't settled, since not every run finished soundly.", "Counting from the valence-band top, the study from r²SCAN's energies, in the same gap, has (+2/0) at 0.92 eV.", "These further numbers aren't settled. By HSE06's own states, at +2, +1 and 0, the metastable (+1/0) lies 0.56 eV above the valence-band top, and (+2/0) lies 1.05 eV above the valence-band top."], "on_the_method": {"known_error": "This sort of defect wasn't checked systematically, but donors' levels deeper than 0.1 eV were 0.3 eV from measured ones on average, and anion vacancies' 0.5 eV."}}, "run_times": {"this_property": ["Our DFT code, r²SCAN single point (18 atoms, 3×3×3 k-mesh): 7 s on 4 vCPUs (Intel Xeon).", "Our DFT code, HSE06 single point with band energies (18 atoms, 16 k-points, bands at 1 k-point): 44 s on 16 vCPUs (Intel Xeon).", "Our DFT code, r²SCAN single point with band energies (18 atoms, 75 k-points, bands at 4 k-points): 11 s on 4 vCPUs (Intel Xeon).", "Our DFT code, r²SCAN DFPT Γ-point phonons, permittivity and Born charges with their ground state (18 atoms, 3×3×3 k-mesh, further k-points of its own for the field's response): 42 s on 16 vCPUs (Intel Xeon).", "pydefect, finite-size charge corrections, 19 runs: 1 to 4 s each on 4 vCPUs, summing to 38 s.", "Its runs, timed or not, include those on the perfect crystal, and the semilocal search for the defect's structures."]}}